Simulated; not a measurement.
{"formula": "Sr2Ti2O5", "space_group": "P4/mmm", "property": "surface energy and work function", "of": {"face": "(1 0 0)", "terminations": ["Sr2O2, with Ti2O3 at 1.96 Å beneath it as cut", "Ti2O3, with Sr2O2 at 1.96 Å beneath it as cut"]}, "method": {"name": "r²SCAN on a slab", "program": "dft", "known_error": "In our r²SCAN tests on four faces of Fe and Ni, work functions were 0.25 to 1.0 eV too low, and Fe's mean surface energy matched measurement; other magnets' are untested."}, "notes": ["The slab was started in the crystal's magnetic order, and no other was tried at the face.", "The surface stress is rough: in our test on one face of a metal, it went from 0.8 to 1.9 N/m with the mesh and the thickness.", "The cut breaks 20.1 Sr–O (2.64 to 2.84 Å) and 6.7 Ti–O (1.96 Å) bonds per nm², for the two new faces together.", "The slab's two sides differ, so its energy and stress are their means, and any pair of numbers is in the order of the terminations.", "The slab's atoms weren't shaken in DFT, so any distortion that orders the orbitals at the face may have been missed. In our tests with a U on six faces whose ions have a choice of orbitals, shaking lowered two surface energies, by 12 and 23%.", "The slab is bare and stoichiometric. A learned potential (PET-OMat) chose its cut and starting positions, from which r²SCAN relaxed it, with its middle held. A reconstruction may have been missed, and no other thickness was tried.", "The remaining notes are on the crystal's structure and ground state.", "Without a U, r²SCAN can turn an insulating oxide or halide with moments into a metal.", "r²SCAN can give a metal moments that are too large, or that the real one lacks, and can choose the wrong order."], "caution": "Some of these results are doubtful; see the notes after them.", "values": {"mean_surface_energy_J_per_m2": 1.2, "work_function_eV": [1.36, 2.92], "mean_tensile_surface_stress_averaged_over_directions_N_per_m": 1.9, "outer_atoms_move_out_from_slab_middle_A": [{"Sr": {"least": -0.26, "greatest": -0.03}, "O": 0.0}, {"Ti": -0.06, "O": 0.02}]}, "structure": {"cell": {"a": 3.921, "c": 7.63}, "sites": [["Sr", "1a", 0, 0, 0], ["Sr", "1b", 0, 0, 0.5], ["Ti", "2h", 0.5, 0.5, 0.2553], ["O", "1c", 0.5, 0.5, 0], ["O", "4i", 0, 0.5, 0.2689]], "relaxed_in": "r²SCAN", "starting_structure": "a calculated one from the Open Quantum Materials Database", "slab": {"atoms": 54, "thickness_A": 11.8, "surface_cell": {"a": 3.92, "b": 15.26, "gamma": 90.0}}}, "ground_state": {"method": "r²SCAN", "program": "dft", "energy_above_hull_meV_per_atom": 61, "magnetic_order": "antiferromagnetic"}, "notes_on_the_results": {"notes": ["Those differ slightly, which adds to the error of any difference between the runs, and can by itself fail a check.", "In r²SCAN+U (U = 1.4 eV on Ti) the crystal is a metal. Here it's relaxed and cut without the U, which our slabs keep only for closed shells, or for magnets with a clear gap. The slab's d or f electrons may still have settled in other orbitals than the crystal's, which isn't checked directly."]}, "run_times": {"this_property": ["The learned potential PET-OMat, first guess at the structure, which DFT may not use (18 atoms): 10 s on 4 vCPUs (AMD EPYC).", "The learned potential PET-OMat, screening and relaxations of candidate slabs, 4 runs: from 25 s (at most 96 atoms, 1 face) to 4.3 min (at most 96 atoms, 9 faces) on 16 vCPUs, summing to 8.0 min.", "r²SCAN relaxation in a fixed cell, 3 runs (spin-polarised, cell with vacuum): from 6.3 min (54 atoms, 30 k-points, 9 steps) to 7.5 min (36 atoms, 50 k-points, 8 steps) on 16 vCPUs (Intel Xeon), summing to 21 min.", "r²SCAN single point, 6 runs (spin-polarised): from 51 s (18 atoms, 952 k-points) to 9.4 min (54 atoms, 56 k-points, cell with vacuum) on 16 vCPUs, summing to 25 min.", "r²SCAN relaxation in a fixed cell (54 atoms, 30 k-points, spin-polarised, cell with vacuum, 6 steps): 54 min on 16 vCPUs (Intel Xeon).", "r²SCAN single point (54 atoms, 56 k-points, spin-polarised, cell with vacuum): 17 min on 16 vCPUs (Intel Xeon).", "Together these used 33 vCPU-hours.", "These runs were for 4 cuts of its faces together."]}}